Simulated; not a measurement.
{"formula": "Ti5Pt6Al", "space_group": "Cmmm", "property": "orbital make-up of the electronic states", "method": {"name": "r²SCAN, with Löwdin's projections of the states", "program": "our DFT code", "known_error": "In our tests on 61 crystals, our DFT code and VASP agreed within 0.05 eV on a centre and 1 point on a share nine times in ten, but another choice of orbitals often changes a share by 10 to 60% of itself, and typically moves a centre by 0.1 eV, or by 0.3 for an early metal's d and 0.7 for a metal's p."}, "notes": ["Our DFT code projects the states on free atoms' orbitals, made orthogonal by Löwdin's method, and our own script averages over energy, so counts and shares are approximate.", "A shell's centre is the mean energy of the middle 80% of its filled states, over all its element's atoms, and its marks are the means around their 10% and 90% points. Its count includes its share of the bonds, so a formally empty shell has one too.", "Energies are from the Fermi level, and states are counted down to −12 eV, or −17 for Ti 3d and Al 3p. A shell may have gaps between its marks, so its centre is a mean and needn't be a level. Weight in a distant band can pull a mark far out, and the centre too.", "Densities of states are of both spins, and are converged to about 5%, except beside narrow peaks and in dips. Those at the Fermi level are averaged over about 0.1 eV, so beside a steep edge they take in its tail.", "The rest of the states lies in shells that aren't named, such as most elements' outer s, or in no orbital, as between the atoms. Most metals' empty p shells aren't projected on, so their neighbours' counts and shares take in part of that weight.", "These states are calculated without spin–orbit coupling, which would split Pt 5d.", "The remaining notes are on the crystal's structure and ground state.", "r²SCAN can give a metal moments that are too large, or that the real one lacks, and can choose the wrong order."], "structure": {"cell": {"a": 3.98, "b": 11.97, "c": 7.674}, "sites": [["Ti", "2a", 0, 0, 0], ["Ti", "4i", 0, 0.3319, 0], ["Ti", "4j", 0, 0.3318, 0.5], ["Pt", "4l", 0, 0.5, 0.2561], ["Pt", "8n", 0, 0.1667, 0.2502], ["Al", "2d", 0, 0, 0.5]], "relaxed_in": "r²SCAN", "starting_structure": "a calculated one from the Alexandria database"}, "values": {"filled_shells": {"Ti 3d": {"electrons_per_atom": 2.9, "centre_eV": -2.26, "lower_mark_eV": -5.6, "upper_mark_eV": -0.3}, "Pt 5d": {"electrons_per_atom": 8.9, "centre_eV": -4.27, "lower_mark_eV": -6.0, "upper_mark_eV": -2.4}, "Al 3p": {"electrons_per_atom": 2.5, "centre_eV": -4.16, "lower_mark_eV": -7.3, "upper_mark_eV": -0.9}}, "states_at_the_fermi_level_per_eV_per_atom": 0.56, "mean_states_per_eV_per_atom_in_ranges_from_the_fermi_level": {"−1.5 to 0 eV": 0.64, "−0.3 to 0 eV": 0.58, "0 to 0.3 eV": 0.54, "0 to 1.5 eV": 0.96}, "shares_at_the_fermi_level_percent": {"Ti 3d": 65, "Pt 5d": 21, "Al 3p": 2, "the rest": 12}, "states_at_the_fermi_level_per_eV_per_atom_of_its_element": {"Ti 3d": 0.87, "Pt 5d": 0.23, "Al 3p": 0.15}}, "ground_state": {"method": "r²SCAN", "program": "our DFT code", "energy_above_hull_meV_per_atom": 28, "magnetic_order": "ferrimagnetic"}, "notes_on_the_results": {"notes": ["Within 1.5 eV of the Fermi level the density of states, per eV and atom and averaged over about 0.1 eV, is highest (1.26) at +0.85 eV. Within 1.5 eV of the Fermi level it is lowest (0.52) at the lower end of that range."]}, "run_times": {"this_property": ["Our DFT code, r²SCAN single point with density of states (12 atoms, 500 k-points, 2,601-point k-mesh for the density of states, spin-polarised): 1.8 min on 16 vCPUs (AMD EPYC)."]}}